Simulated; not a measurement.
{"material": "amorphous Hf₅₈Sr₃₁Ta₁₁ oxide", "nominal_atomic_percent": {"Hf": 21.13, "O": 63.57, "Sr": 11.29, "Ta": 4.01}, "how_its_cells_were_made": "The learned potential PET-MAD-S 1.6 cooled 6 melts of about 99 atoms (starting temperature 4300 to 4500 K) at 94 to 99 K/ps, with its pressure corrected to DFT's, to 45% of their starting temperature, and then to 300 K in a few ps. VASP, in r²SCAN+rVV10 without spin, then relaxed each glass's atoms and volume at 0 K. Springs kept the hot anions from pairing. So fast a quench leaves more disorder than a real glass has, and the composition may really crystallise or unmix.", "cell": "Number 4 of 6. One cell's values scatter about the glass's.", "atoms_in_the_cell": {"Hf": 21, "O": 63, "Sr": 11, "Ta": 4}, "structure": {"method": "A learned potential's quench, last relaxed in r²SCAN+rVV10 by our DFT code.", "cubic_cell_side_angstrom": 11.166, "positions_angstrom": {"Hf": [[8.72, 10.09, 0.36], [3.46, 8.31, 6.96], [10.66, 9.12, 3.04], [1.67, 7.27, 1.77], [3.22, 2.78, 5.07], [2.94, 5.23, 7.9], [10.42, 0.33, 9.02], [5.51, 7.69, 1.07], [6.79, 10.57, 2.83], [8.97, 1.56, 2.64], [5.62, 8.26, 4.68], [1.83, 11.14, 7.14], [5.03, 0.16, 5.98], [9.01, 6.86, 8.44], [8.5, 7.18, 5.33], [3.63, 0.33, 9.63], [7.38, 5.21, 2.56], [5.9, 2.58, 3.33], [9.25, 6.81, 0.42], [5.95, 1.75, 0.29], [9.45, 3.45, 10.9]], "O": [[7.85, 3.18, 2.71], [11.0, 7.08, 8.78], [0.04, 10.68, 4.3], [4.49, 6.77, 7.98], [5.37, 0.86, 2.09], [6.67, 0.33, 7.08], [9.59, 5.33, 9.91], [3.85, 3.16, 3.3], [2.11, 6.81, 7.08], [7.63, 2.54, 10.32], [10.12, 2.3, 1.22], [3.8, 7.6, 5.04], [2.12, 9.5, 6.06], [3.94, 1.92, 10.88], [1.05, 4.48, 8.26], [3.12, 9.64, 8.53], [4.99, 5.86, 0.26], [7.67, 0.65, 1.07], [2.42, 6.03, 9.92], [0.49, 4.08, 11.05], [8.72, 5.9, 3.79], [6.12, 4.48, 4.03], [9.32, 5.87, 6.66], [1.29, 3.25, 4.77], [3.67, 4.37, 6.21], [0.16, 10.07, 7.97], [5.82, 0.65, 9.58], [10.6, 10.7, 10.9], [10.35, 2.3, 9.52], [8.59, 8.38, 7.21], [0.38, 7.19, 3.25], [2.63, 0.82, 5.12], [9.53, 8.46, 1.45], [4.52, 4.49, 9.06], [0.31, 6.88, 0.26], [8.65, 8.15, 10.14], [3.78, 0.74, 7.43], [3.61, 7.99, 1.75], [7.54, 3.02, 7.64], [5.2, 2.04, 5.25], [9.22, 4.92, 1.29], [7.35, 6.59, 0.99], [7.36, 0.99, 3.95], [2.97, 10.56, 0.01], [5.08, 10.27, 4.06], [10.09, 2.09, 4.23], [7.43, 9.15, 4.25], [6.58, 6.9, 5.77], [1.4, 1.3, 2.68], [5.78, 3.42, 1.34], [1.11, 9.28, 1.87], [0.44, 1.25, 6.48], [9.13, 1.0, 7.58], [7.12, 6.01, 8.82], [9.14, 10.62, 2.53], [1.61, 0.74, 9.14], [8.4, 10.96, 9.61], [2.13, 5.39, 2.16], [5.24, 9.32, 6.54], [5.86, 6.99, 3.02], [6.74, 9.37, 1.17], [9.88, 8.51, 4.81], [5.46, 8.0, 10.17]], "Sr": [[6.7, 9.33, 8.58], [6.18, 4.62, 6.57], [3.91, 5.65, 3.75], [0.24, 8.07, 6.54], [3.43, 4.13, 0.52], [11.08, 4.63, 3.02], [10.28, 3.27, 7.03], [1.3, 9.07, 10.16], [3.13, 10.58, 2.45], [1.08, 1.5, 0.31], [8.93, 10.71, 5.65]], "Ta": [[0.69, 1.29, 4.41], [7.48, 1.42, 8.53], [0.61, 5.54, 9.84], [5.42, 6.15, 9.57]]}}, "density": {"method": "The volume that VASP's r²SCAN+rVV10 gave after the learned potential's quench.", "known_error": "It was 4% from the measured density (root mean square) in 45 oxide glasses and dense films.", "g_per_cm3": 7.69}, "thermal_conductivity": {"method": "Calculated by the harmonic theory of Allen and Feldman, in r²SCAN+rVV10 without spin, by our plane-wave PAW DFT code. That relaxed the cell's atoms again at its volume, to 0.003 eV/Å, and found its force constants by perturbation theory, at 500 eV and Γ. They were interpolated to 4×4×4 wavevectors, with the long-ranged forces of the Born charges. A mode's diffusivity sums its couplings to the others by the heat flux, and we gave that sum's delta function a Gaussian's standard deviation of 1 meV, which is four spacings of the lower half of the modes. The modes have Bose–Einstein statistics, and the structure is frozen at every temperature. Anharmonicity, the long free paths of sound waves, any electrons' heat and a film's interfaces are left out.", "known_error": "It usually reads low, and it failed its check on films. For about 55 bulk oxide glasses at room temperature, it gave a median 0.8 of the measured value, and 0.65 to 1.1 for eight in ten. About a quarter of those were measured as diffusivities, which we multiplied by our own heat capacities. For 19 oxide and nitride films the median was 0.8 too, but that range was 0.5 to 1.6, and it predicted the changes between one laboratory's films no better than assuming none. In–Zn and In–Ga–Zn oxides read 0.45 to 0.75, and no oxide of Hf or Zr could be checked. Other temperatures are nearly unchecked, and the cold values can be much lower still, as Si₃N₄'s was at 100 K.", "at_300_k_w_per_m_k": 0.691, "along_x_y_and_z_at_300_k_w_per_m_k": [0.73, 0.671, 0.671], "by_temperature_w_per_m_k": {"100 K": 0.376, "150 K": 0.496, "200 K": 0.584, "250 K": 0.646, "300 K": 0.691, "400 K": 0.746, "500 K": 0.776, "600 K": 0.794}}, "dielectric_response": {"method": "Perturbation theory in r²SCAN+rVV10 by our DFT code, on a shifted 2×2×2 mesh, with the ions' part from the harmonic modes at Γ. One soft mode can dominate that part in a cell.", "known_error": "These weren't themselves checked against measurements. In 356 oxide cells both constants were a median 2% above those of a method in VASP, whose static constant erred by about 25% against measured oxides. That one was 1.6 to 1.8 times too high for five of nine films with much La or Zr, and only 0.4 to 0.6 of the four highest measured constants, those of Nb₂O₅, SrTa₂O₆, LaLuO₃ and a bismuth borate.", "electronic_dielectric_constant": 3.87, "static_dielectric_constant": 17.7, "mean_born_charges_e": {"Hf": 4.73, "O": -2.38, "Sr": 2.61, "Ta": 5.41}}, "run_times": ["r²SCAN+rVV10 relaxation, perturbation theory with a field and Allen–Feldman sums in our DFT code (99 atoms): 787 s on 16 vCPUs (AMD EPYC)."]}